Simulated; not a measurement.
{"property": "core-level binding energies and their shifts (XPS)", "surface": "amorphous HfO₂ with 6.7 F per nm²", "species": "MoF6 (molybdenum hexafluoride), adsorbed whole. Its Mo is bonded to 1 O of the surface; 3 of its F are each bonded to 1 Hf of the surface. Within the slab 3 Hf–O bonds opened.", "structure_from": "r²SCAN+rVV10 in our DFT code relaxed it, after a search with a learned potential. It's the lowest structure found in which the adsorbate stays whole, and its reactions, which may lead lower, weren't searched for. In that functional it lies at -1.72 eV from the clean slab and the free adsorbate.", "series": ["Core levels after adsorption of compounds of Mo on amorphous HfO₂ with 6.7 F per nm², changing the ligands", "Core levels after adsorption of the compounds MF6 on amorphous HfO₂ with 6.7 F per nm², changing the central atom M"], "slab": "The slab was cut from a glass that the learned potential PET-MAD-S 1.6 quenched from the melt, and that r²SCAN+rVV10 relaxed to zero stress. Its lower part is held, and carries three split water molecules. That potential placed the water, and annealed the slab, and r²SCAN+rVV10 then chose among several forms. The top's F atoms took the places of the hydroxyls from four split water molecules. Here its cell has 55 O, 28 Hf, 14 F, 6 H and Mo in all, on 1.19 nm², which makes 0.84 of the added species per nm². This is one patch of 1.2 nm² of one glass, whose sites differ from each other and from other patches'. The clean face is metastable, as a rearranged form of a slab of 97 atoms lies about 0.3 eV lower in r²SCAN+rVV10.", "definition": "A binding energy is the energy that takes one electron out of that atom's core shell, with the other electrons relaxed and the nuclei held, as in the main line of an X-ray photoelectron spectrum (XPS). It counts from the clean face's vacuum level, with the substrate's own lines held where they are on the clean face, as spectra are aligned in practice. A measured spectrum counts from the sample's Fermi level, and so lies several eV lower, so it's the distances between the lines here, the substrate's included, that compare with one. A shift is this line less the other, so that a positive one is a higher binding energy. Its initial-state part is the change in the depth of the shell's Kohn–Sham level without a hole, and its final-state part is the rest, which is negative where the hole is better screened. Satellites, multiplets and vibrations are left out.", "method": "Plane-wave PAW DFT in VASP 6.6.1, in r²SCAN, HSE06 and PBEsol, all on that one structure, with a cutoff of 450 eV, real-space projectors, Gaussian smearing of 0.05 eV, the Γ point, and the Coulomb kernel cut off across the vacuum. The PAW files are O, Hf_sv_GW, F, H and Mo_sv. Each energy is the difference of two self-consistent total energies, with and without the hole (ΔSCF). The hole is spherical and has no spin, and the rest of the core is frozen. The runs have no spin. The electron leaves the slab. Our own classical correction turns the thin slab, with a hole in every cell, into a thick solid with one hole. It treats the hole as a charge in a layered dielectric (after Komsa and Pasquarello, Phys. Rev. Lett. 110, 095505, 2013), whose permittivity is the slab's own answer to a field in r²SCAN. With a hole the bands' fillings are held, with few or no empty bands, so VASP's warnings of too few bands and of their order are expected. The energy is minimised until a step gains under 3 meV, or for at most 16 steps (twice, if those still gain over 30), in PBEsol from the ground state's orbitals, and then in each other functional from the last one's. That aims at the state which grows out of the ground state, though where the hole pulls an empty level down, electrons can drift into it. Charges are Bader's, from critic2, and count the hole's own. They're only a rough guide to a shift, since a hole makes its atom's basin swell, and the border between two atoms of one element moves easily. So a species' gain of Bader electrons overstates what the hole draws from the slab, most of all where its atom is bonded to the surface. A bond here is a distance within about 0.4 Å of the sum of two covalent radii.", "scale": "", "known_errors": "Our lab check was on OH, water and small molecules on oxides, half of them on TiO₂. r²SCAN missed 14 measured shifts between two lines of one element in one sample by 0.30 eV on average, or 11% of their mean size (HSE06 by 0.31 eV and PBEsol by 0.29 eV), and by 1.1 at most, and had the right sign in 14 of the 14 of 0.2 eV or more. It missed 4 distances between lines of unlike elements by 0.34 eV on average, or 0.16% (HSE06 by 0.26 eV and PBEsol by 0.53 eV), and by 0.5 at most. That met our own marks. It had no case like this one, with such a species on this sort of substrate, so these values' errors may be larger. A transition metal's own line in a compound is less sure: r²SCAN missed 6 measured shifts of Ti, Cr, Fe and Co between gases by 0.45 eV on average, or 18% (HSE06 by 0.30 eV). The scale of Mo and Hf is set in a metallic crystal, and carries over to other materials less well. On such scales r²SCAN's binding energies of gases were off from measurements by -0.1 to +0.1 eV for Sn, -1.2 to -0.3 eV for Ti, -1.1 to -0.3 eV for Cr, +0.3 to +0.4 eV for Fe and +0.2 to +0.9 eV for Co (at most 0.3%), and no other element was tested. A distance between such a line and another element's has that error too, and shifts between like compounds should be surer. On the molecules by which we chose the PAW files, r²SCAN's shifts differed on average from those of all-electron PySCF, whose whole core relaxes, by 0.17 eV for Mo (3%; 4 molecules; 0.04 eV in the final-state part alone), 0.03 eV for F (3%; 8 molecules; 0.01 eV in the final-state part alone), 0.03 eV for O (2%; 8 molecules; 0.05 eV in the final-state part alone) and 0.04 eV for Hf (2%; 3 molecules; 0.25 eV in the final-state part alone). In tests on a few insulators and semiconductors, a line moved by 0.03 eV on average and 0.16 at most with the holes twice as far apart, at the same coverage (21 holes, in PBEsol); by 0.03 eV on average and 0.10 at most with a thicker slab (9 holes, in PBEsol); by 0.01 eV on average and 0.08 at most with a finer k-mesh (15 holes, in PBEsol); by 0.03 eV on average and 0.13 at most with a cutoff of 600 eV and exact projectors (9 holes, in r²SCAN). Between our thin slabs of one compound, the distance of the substrate's own lines from each other varies by up to about 0.4 eV (0.7 in SrTiO₃). No shift of a surface species from a free molecule was checked against measurements, and such a one also has the error of the face's vacuum level. The lines are for this coverage, and include the field of the species in the other cells. In three PBEsol tests outside metals, a quarter of the coverage moved a line by 0.14 to 0.37 eV, or 14 to 27% of the species' change to the vacuum level. A line also depends on its structure: bonds 0.02 Å shorter moved one molecule's Hf 4f by 0.22 eV.", "not_calculated": "The lines of 1 further sort of atom in or beside the species.", "substrate": {"about": "Its own lines are of a hole on one atom near the clean slab's middle, which is only 7 Å under its outermost atoms, moved by their initial-state shifts to the mean of that element's atoms there.", "binding_energy_eV": {"Hf 4f7/2": {"r²SCAN": 21.88, "HSE06": 21.89, "PBEsol": 21.55}, "O 1s": {"r²SCAN": 535.63, "HSE06": 535.63, "PBEsol": 535.78}}, "standard_deviation_of_those_atoms'_levels_in_r²SCAN_eV": {"Hf": 0.26, "O": 0.31}, "electronic_permittivity_in_the_slab's_middle_in_r²SCAN": 4.3, "change_of_the_vacuum_level_from_the_clean_face's_in_r²SCAN_eV": 0.85}, "lines": [{"line": "Mo 3d5/2", "atom": "Mo1", "which_is": "Mo in MoF6, bonded to 6 F, and to O of the surface", "atoms_like_it_with_itself": 1, "bond_lengths_ang": {"F": [1.83, 1.84, 1.85, 2.05, 2.09, 2.1], "surface O": [1.77]}, "height_over_the_clean_face's_outermost_heavy_atom_ang": -0.8, "rerun": "So r²SCAN and HSE06 were run again from r²SCAN's own ground state, which stops sooner, with less of that transfer, and those are the values here. Where a transfer is real, the first value may be the better one. PBEsol's correction for the images takes the new dipole too. At first r²SCAN gave 239.84 eV.", "doubt": "Its energy was slow to settle, probably as electrons drifted into a level that the hole pulls down. So every functional's value may include some or all of that transfer, and a measured line may be split, or lie higher. The functionals differ by over 1 eV, which is far more than usual.", "binding_energy_eV": {"r²SCAN": 240.22, "HSE06": 241.25, "PBEsol": 239.54}, "shifts": [{"from": "free MoF6's Mo bonded to 6 F", "eV": {"r²SCAN": -3.45, "HSE06": -3.57, "PBEsol": -3.37}, "initial-state_part_in_r²SCAN_eV": -1.27, "final-state_part_in_r²SCAN_eV": -2.18}], "in_r²SCAN": {"bader_charge_without_and_with_the_hole_e": [3.06, 2.75], "species'_gain_of_bader_electrons_with_the_hole": 0.69, "correction_for_the_hole's_images_already_included_eV": 2.53}}, {"line": "F 1s", "atom": "F2", "which_is": "F in MoF6, bonded to Mo, and to Hf of the surface", "atoms_like_it_with_itself": 3, "bond_lengths_ang": {"Mo": [2.05], "surface Hf": [2.2]}, "height_over_the_clean_face's_outermost_heavy_atom_ang": -1.7, "binding_energy_eV": {"r²SCAN": 690.66, "HSE06": 690.65, "PBEsol": 690.64}, "shifts": [{"from": "free MoF6's F bonded to Mo", "eV": {"r²SCAN": -2.48, "HSE06": -2.56, "PBEsol": -2.45}, "initial-state_part_in_r²SCAN_eV": -1.39, "final-state_part_in_r²SCAN_eV": -1.09}], "in_r²SCAN": {"bader_charge_without_and_with_the_hole_e": [-0.69, -0.01], "species'_gain_of_bader_electrons_with_the_hole": 0.21, "range_of_the_like_atoms'_initial-state_shifts_from_this_one_eV": [-0.14, 0.22], "correction_for_the_hole's_images_already_included_eV": 2.61}}, {"line": "F 1s", "atom": "F3", "which_is": "F in MoF6, bonded to Mo", "atoms_like_it_with_itself": 3, "bond_lengths_ang": {"Mo": [1.85]}, "height_over_the_clean_face's_outermost_heavy_atom_ang": -0.3, "doubt": "Its energy was slow to settle, probably as electrons drifted into a level that the hole pulls down. So every functional's value may include some or all of that transfer, and a measured line may be split, or lie higher. ", "binding_energy_eV": {"r²SCAN": 690.63, "HSE06": 690.68, "PBEsol": 690.6}, "shifts": [{"from": "free MoF6's F bonded to Mo", "eV": {"r²SCAN": -2.51, "HSE06": -2.53, "PBEsol": -2.49}, "initial-state_part_in_r²SCAN_eV": -1.1, "final-state_part_in_r²SCAN_eV": -1.41}], "in_r²SCAN": {"bader_charge_without_and_with_the_hole_e": [-0.54, 0.05], "species'_gain_of_bader_electrons_with_the_hole": 0.29, "range_of_the_like_atoms'_initial-state_shifts_from_this_one_eV": [-0.16, 0.03], "correction_for_the_hole's_images_already_included_eV": 2.74}}, {"line": "O 1s", "atom": "O4", "which_is": "surface O bonded to Hf, and to Mo of the species", "atoms_like_it_with_itself": 1, "bond_lengths_ang": {"Hf": [2.31], "species Mo": [1.77]}, "height_over_the_clean_face's_outermost_heavy_atom_ang": -2.5, "rerun": "So r²SCAN and HSE06 were run again from r²SCAN's own ground state, which stops sooner, with less of that transfer, and those are the values here. Where a transfer is real, the first value may be the better one. PBEsol's correction for the images takes the new dipole too. At first r²SCAN gave 536.85 eV.", "doubt": "Its energy was slow to settle, probably as electrons drifted into a level that the hole pulls down. So every functional's value may include some or all of that transfer, and a measured line may be split, or lie higher. ", "binding_energy_eV": {"r²SCAN": 537.03, "HSE06": 537.15, "PBEsol": 537.04}, "shifts": [{"from": "the substrate's own line", "eV": {"r²SCAN": 1.4, "HSE06": 1.52, "PBEsol": 1.26}, "initial-state_part_in_r²SCAN_eV": 1.48, "final-state_part_in_r²SCAN_eV": -0.08}], "in_r²SCAN": {"bader_charge_without_and_with_the_hole_e": [-0.97, -0.64], "correction_for_the_hole's_images_already_included_eV": 2.64}}, {"line": "Hf 4f7/2", "atom": "Hf5", "which_is": "surface Hf bonded to 6 O, and to F of the species", "atoms_like_it_with_itself": 1, "bond_lengths_ang": {"O": [2.0, 2.04, 2.07, 2.11, 2.29, 2.3], "species F": [2.2]}, "height_over_the_clean_face's_outermost_heavy_atom_ang": -3.7, "binding_energy_eV": {"r²SCAN": 22.18, "HSE06": 22.18, "PBEsol": 21.82}, "shifts": [{"from": "the substrate's own line", "eV": {"r²SCAN": 0.29, "HSE06": 0.29, "PBEsol": 0.27}, "initial-state_part_in_r²SCAN_eV": 0.22, "final-state_part_in_r²SCAN_eV": 0.07}], "in_r²SCAN": {"bader_charge_without_and_with_the_hole_e": [2.65, 2.81], "correction_for_the_hole's_images_already_included_eV": 2.37}}, {"line": "Hf 4f7/2", "atom": "Hf6", "which_is": "surface Hf bonded to 4 O and 2 F, and to F of the species", "atoms_like_it_with_itself": 1, "bond_lengths_ang": {"O": [2.0, 2.01, 2.03, 2.77], "F": [2.08, 2.13], "species F": [2.1]}, "height_over_the_clean_face's_outermost_heavy_atom_ang": -3.3, "binding_energy_eV": {"r²SCAN": 22.7, "HSE06": 22.74, "PBEsol": 22.3}, "shifts": [{"from": "the substrate's own line", "eV": {"r²SCAN": 0.81, "HSE06": 0.85, "PBEsol": 0.75}, "initial-state_part_in_r²SCAN_eV": 0.59, "final-state_part_in_r²SCAN_eV": 0.22}], "in_r²SCAN": {"bader_charge_without_and_with_the_hole_e": [2.69, 2.87], "correction_for_the_hole's_images_already_included_eV": 2.4}}, {"line": "Hf 4f7/2", "atom": "Hf7", "which_is": "surface Hf bonded to 5 O and F, and to F of the species", "atoms_like_it_with_itself": 1, "bond_lengths_ang": {"O": [1.99, 2.03, 2.13, 2.13, 2.31], "F": [2.18], "species F": [2.14]}, "height_over_the_clean_face's_outermost_heavy_atom_ang": -3.3, "binding_energy_eV": {"r²SCAN": 22.4, "HSE06": 22.41, "PBEsol": 22.03}, "shifts": [{"from": "the substrate's own line", "eV": {"r²SCAN": 0.52, "HSE06": 0.53, "PBEsol": 0.48}, "initial-state_part_in_r²SCAN_eV": 0.39, "final-state_part_in_r²SCAN_eV": 0.13}], "in_r²SCAN": {"bader_charge_without_and_with_the_hole_e": [2.67, 2.84], "correction_for_the_hole's_images_already_included_eV": 2.4}}], "agreement_of_the_functionals": {"shifts_whose_sign_they_agree_on": 7, "shifts_whose_sign_they_disagree_on": 0, "their_mean_span": "0.11 eV, or 7% of the shifts' mean size"}, "clean_face's_top_atoms'_binding_energies_in_r²SCAN_eV": ["F bonded to 2 Hf, 1.6 Å deep: 691.22", "Hf bonded to 5 O and F, 3.2 Å deep: 22.53", "O bonded to 3 Hf, 2.7 Å deep: 535.73", "F bonded to Hf, 0.0 Å deep: 690.53", "Hf bonded to 6 O and F, 3.5 Å deep: 22.35", "Hf bonded to 5 F and O, 1.8 Å deep: 23.44", "Hf bonded to 3 O and 4 F, 2.7 Å deep: 22.87", "Hf bonded to 4 O and 2 F, 3.4 Å deep: 22.77"], "structure": {"about": "In Å, with z along the outward normal. The atoms with lines are numbered, and the rest of the species and the slab's nearest atoms follow.", "cell_ang": [[11.045, 0.0, 0.0], [-0.301, 10.819, 0.0], [0.0, 0.0, 24.0]], "atoms": ["Mo1 0.00 0.00 0.00", "F2 1.85 -0.21 -0.84", "F3 -1.58 -0.79 0.53", "O4 -0.55 0.08 -1.68", "Hf5 2.60 -0.38 -2.90", "Hf6 -0.36 -2.73 -2.50", "Hf7 -0.31 2.26 -2.42", "F 1.01 -0.80 1.32", "F 0.10 -2.02 -0.58", "F -0.58 1.20 1.25", "F 0.65 1.91 -0.54", "O -0.98 1.41 -4.10", "O -0.81 -1.94 -4.28", "O 1.54 1.32 -2.93", "O 1.55 -2.10 -2.62", "O 0.68 -4.42 -2.94", "O 0.80 3.67 -3.35", "O 4.42 -0.37 -1.92", "F -1.18 -4.08 -1.15", "O 3.80 0.92 -4.06", "O -1.68 3.84 -2.83", "F -2.29 -2.09 -1.88", "F -1.92 2.32 -0.95", "O 1.72 -0.79 -4.97", "O 3.81 -2.09 -3.84", "O -1.84 -4.44 -4.09", "Hf 2.60 -3.81 -3.24", "Hf -0.60 5.02 -4.16", "Hf 5.35 -2.17 -2.40", "Hf 5.60 1.13 -3.05", "O -3.57 1.98 -3.22", "Hf 2.70 2.89 -3.83", "Hf -3.16 -3.63 -0.81", "Hf -3.48 3.45 -1.79", "Hf -0.22 -0.18 -5.10"]}, "run_times": ["the ground state of a slab in VASP, in PBEsol and then r²SCAN and then HSE06, with its answer to a field (104 atoms): 2,485 s on 16 vCPUs (AMD EPYC).", "a core hole of a slab in VASP, in PBEsol and then r²SCAN and then HSE06, 7 runs (104 atoms): 1,219 to 1,878 s each on 16 vCPUs (AMD EPYC, Intel Xeon).", "a core hole of a slab in VASP, in r²SCAN and then HSE06, 2 runs (104 atoms): 1,617 to 2,402 s each on 16 vCPUs (AMD EPYC)."]}